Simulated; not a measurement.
{"formula": "NiFe3Sb2(PO4)6", "space_group": "R3", "property": "electric field gradients and quadrupole couplings", "method": {"name": "r²SCAN+U (U = 2.4 eV on Ni and 2.5 eV on Fe)", "program": "our DFT code", "known_error": "In our tests on 74 crystals, none a known magnet or with a U, 83 quadrupole couplings lay typically 10% from the measured ones, but small ones can be far off, and in four salts with nearly degenerate d orbitals Fe's Mössbauer splittings were mostly 1.6 to 3 times too large."}, "notes": ["The gradients are for atoms at rest. Vzz is the tensor's principal value of largest size. A coupling is the size of eQVzz/h, for the isotope's tabulated quadrupole moment Q (Stone, IAEA, INDC(NDS)-0833, 2021). A site's number counts its element's sites in the structure's order.", "Spin–orbit coupling is left out, which can move the gradients at and beside Sb. In our tests it moved some heavy elements' by next to nothing, and Bi's in Bi₂Se₃ by over half.", "The gradient at Ni is less sure than the known error says. In our repeats of gradients over 0.3 × 10²¹ V/m² that passed our other checks, our DFT code's and VASP's sizes differed by over a quarter at 17 of 48 sites of Ni and 12 of 44 of Ir, against 4% of all others.", "The gradients are those of the magnetic state, whose order, uneven filling of the orbitals or slight distortion can give a site a gradient or an asymmetry that the structure's symmetry forbids. Where it makes a site's atoms differ, the largest is given. An NQR line leaves out the hyperfine field of that order, which would split it.", "The remaining notes are on the crystal's structure and ground state.", "In our tests on oxides, the gap in r²SCAN with a U missed measured ones by 0.5 eV on average, and was about as often too wide as too narrow.", "r²SCAN+U can choose the wrong magnetic order, or give one to a crystal that really has none."], "caution": "Some of these results are doubtful; see the notes after them.", "values": {"sites": {"Ni": {"Vzz_1e21_V_per_m2": 0.73, "asymmetry": 0.0, "isotope": "61Ni", "quadrupole_coupling_size_MHz": 2.86, "highest_NQR_line_MHz": 1.43}, "Fe1": {"Vzz_1e21_V_per_m2": 1.45, "asymmetry": 0.0}, "Fe2": {"Vzz_1e21_V_per_m2": 3.54, "asymmetry": 0.0}, "Fe3": {"Vzz_1e21_V_per_m2": 1.01, "asymmetry": 0.0}, "Sb1": {"Vzz_1e21_V_per_m2": -9.1, "asymmetry": 0.0, "Vzz_axis": "along c", "isotope": "121Sb", "quadrupole_coupling_size_MHz": 120, "highest_NQR_line_MHz": 35.9}, "Sb2": {"Vzz_1e21_V_per_m2": -5.19, "asymmetry": 0.0, "Vzz_axis": "along c", "isotope": "121Sb", "quadrupole_coupling_size_MHz": 68.1, "highest_NQR_line_MHz": 20.4}, "P1": {"Vzz_1e21_V_per_m2": -3.33, "asymmetry": 0.81}, "P2": {"Vzz_1e21_V_per_m2": 2.25, "asymmetry": 0.26}, "O1": {"Vzz_1e21_V_per_m2": 9.66, "asymmetry": 0.21, "isotope": "17O", "quadrupole_coupling_size_MHz": 5.98, "highest_NQR_line_MHz": 1.78}, "O2": {"Vzz_1e21_V_per_m2": 10.5, "asymmetry": 0.11, "isotope": "17O", "quadrupole_coupling_size_MHz": 6.5, "highest_NQR_line_MHz": 1.94}, "O3": {"Vzz_1e21_V_per_m2": 9.74, "asymmetry": 0.21, "isotope": "17O", "quadrupole_coupling_size_MHz": 6.03, "highest_NQR_line_MHz": 1.79}, "O4": {"Vzz_1e21_V_per_m2": -10.6, "asymmetry": 0.78, "isotope": "17O", "quadrupole_coupling_size_MHz": 6.54, "highest_NQR_line_MHz": 1.79}, "O5": {"Vzz_1e21_V_per_m2": 9.08, "asymmetry": 0.73, "isotope": "17O", "quadrupole_coupling_size_MHz": 5.62, "highest_NQR_line_MHz": 1.56}, "O6": {"Vzz_1e21_V_per_m2": 10.0, "asymmetry": 0.16, "isotope": "17O", "quadrupole_coupling_size_MHz": 6.19, "highest_NQR_line_MHz": 1.85}, "O7": {"Vzz_1e21_V_per_m2": 10.0, "asymmetry": 0.8, "isotope": "17O", "quadrupole_coupling_size_MHz": 6.2, "highest_NQR_line_MHz": 1.69}, "O8": {"Vzz_1e21_V_per_m2": 11.2, "asymmetry": 0.88, "isotope": "17O", "quadrupole_coupling_size_MHz": 6.93, "highest_NQR_line_MHz": 1.87}}}, "structure": {"cell": {"a": 8.621, "c": 21.364}, "sites": [["Ni", "3a", 0, 0, -0.0001], ["Fe", "3a", 0, 0, 0.2042], ["Fe", "3a", 0, 0, 0.5027], ["Fe", "3a", 0, 0, 0.7023], ["Sb", "3a", 0, 0, 0.3588], ["Sb", "3a", 0, 0, 0.8552], ["P", "9b", -0.0005, 0.2917, 0.1019], ["P", "9b", 0.0394, 0.666, 0.2664], ["O", "9b", -0.0019, 0.8019, 0.5408], ["O", "9b", 0.0039, 0.8042, 0.6595], ["O", "9b", 0.0051, 0.207, 0.0416], ["O", "9b", 0.0227, 0.1829, 0.7737], ["O", "9b", 0.0082, 0.8262, 0.2701], ["O", "9b", 0.1351, 0.4705, 0.828], ["O", "9b", 0.1617, 0.4898, 0.1003], ["O", "9b", 0.1758, 0.6931, 0.5941]], "relaxed_in": "r²SCAN+U (U = 2.4 eV on Ni and 2.5 eV on Fe)", "starting_structure": "a calculated one from the Materials Project"}, "ground_state": {"method": "r²SCAN+U", "program": "our DFT code", "energy_above_hull_meV_per_atom": 87, "magnetic_order": "antiferromagnetic"}, "notes_on_the_results": {"notes": ["By Löwdin's projections, Sb1's p orbital along the axis of Vzz holds 0.54 electrons, and the two across it 0.46 each on average; Sb2's p orbital along the axis of Vzz holds 0.54 electrons, and the two across it 0.50 each on average. These counts move charge from anions to cations, so they compare only between sites with like neighbours, and to about 0.03 electron. In our tests an imbalance of under 0.2 electron followed the gradient poorly.", "Where the asymmetry is near 1, Vzz's sign and axis say little."]}, "run_times": {"this_property": ["Our DFT code, r²SCAN+U single point with electric field gradients (72 atoms, 49 k-points, spin-polarised): 2.3 min on 16 vCPUs (AMD EPYC).", "Our DFT code, r²SCAN+U single point (72 atoms, 49 k-points, spin-polarised): 2.4 min on 16 vCPUs (AMD EPYC).", "Together these used 76 vCPU-minutes."]}}